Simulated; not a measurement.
{"material": "amorphous C₄₁Si₃₉N₁₃O₇ at 2.547 g/cm³", "nominal_atomic_percent": {"C": 41.0, "N": 13.0, "O": 7.0, "Si": 39.0}, "how_its_cells_were_made": "Learned potentials (NEPs) cooled 6 melts of about 100 atoms (starting temperature 3900 to 4600 K) at 8.6 to 40 K/ps, at the stated density. Of several coolings of each, the amorphous one of lowest energy was annealed by the learned potential PET-MAD. The amorphous ones were 6 from NEP89. VASP, in r²SCAN+rVV10 without spin, then relaxed each glass's atoms at 0 K. Springs hindered gas molecules from forming while it was hot, and O from bonding to C or H. The density is an input. So fast a quench leaves far more dangling bonds than a real film has, and the composition may really crystallise or unmix.", "cell": "Number 6 of 6. One cell's values scatter about the glass's.", "atoms_in_the_cell": {"C": 42, "N": 14, "O": 7, "Si": 40}, "structure": {"method": "A learned potential's quench, last relaxed in r²SCAN+rVV10 by our DFT code.", "cubic_cell_side_angstrom": 10.807, "positions_angstrom": {"C": [[8.99, 6.68, 2.13], [9.46, 7.91, 1.73], [1.53, 5.87, 2.28], [2.82, 2.67, 3.39], [1.16, 3.03, 7.23], [6.62, 1.28, 3.28], [0.63, 4.24, 7.63], [10.27, 4.82, 6.85], [5.47, 2.45, 0.97], [4.97, 2.61, 10.33], [6.84, 5.22, 10.69], [4.94, 9.41, 1.44], [7.2, 8.47, 10.81], [1.66, 8.22, 9.99], [10.38, 2.81, 3.82], [10.6, 7.07, 4.64], [5.55, 6.95, 2.55], [1.91, 8.24, 6.8], [7.04, 9.17, 3.83], [5.09, 1.17, 3.61], [3.52, 4.36, 8.72], [6.97, 4.46, 2.63], [2.36, 6.88, 2.43], [9.7, 7.37, 9.53], [2.26, 8.85, 0.04], [0.22, 2.17, 6.57], [1.75, 9.64, 7.03], [1.64, 3.45, 10.43], [8.64, 6.7, 8.97], [7.35, 5.94, 5.08], [9.17, 3.03, 4.44], [0.76, 10.49, 6.68], [4.96, 4.7, 8.36], [3.79, 8.72, 4.39], [0.96, 4.7, 2.26], [7.22, 5.89, 6.45], [0.36, 8.2, 4.08], [0.44, 0.86, 6.44], [1.14, 7.17, 7.16], [8.59, 2.37, 1.62], [8.16, 8.42, 3.92], [9.27, 3.62, 1.08]], "N": [[3.87, 3.36, 6.05], [0.54, 1.77, 1.32], [9.4, 10.8, 3.09], [5.73, 7.43, 8.55], [2.45, 10.09, 2.7], [5.32, 10.38, 9.54], [4.43, 5.16, 3.91], [3.25, 0.64, 5.45], [3.04, 0.7, 0.15], [4.16, 6.41, 6.29], [4.13, 4.85, 1.05], [1.85, 4.93, 5.03], [4.37, 9.34, 7.11], [3.52, 1.24, 8.09]], "O": [[7.14, 1.3, 7.65], [8.22, 0.19, 5.57], [0.58, 0.75, 9.56], [9.28, 10.56, 8.04], [9.47, 10.15, 10.61], [7.02, 9.49, 7.48], [8.99, 1.87, 9.42]], "Si": [[6.2, 3.82, 9.35], [4.26, 0.99, 9.64], [3.16, 10.01, 1.11], [1.47, 1.54, 10.7], [10.03, 1.5, 2.4], [5.3, 8.63, 3.32], [6.93, 6.9, 9.71], [2.16, 8.46, 3.42], [0.67, 5.92, 5.85], [0.67, 7.08, 8.99], [9.78, 9.11, 3.18], [5.81, 4.29, 1.19], [6.96, 1.35, 1.35], [7.92, 10.77, 7.15], [3.84, 2.14, 4.81], [5.9, 7.88, 1.1], [3.67, 8.07, 6.11], [5.48, 6.1, 7.39], [8.75, 5.69, 7.48], [9.09, 8.56, 0.04], [7.82, 0.04, 3.98], [3.94, 5.95, 2.4], [7.99, 2.58, 8.28], [9.45, 3.19, 6.3], [6.24, 10.12, 0.2], [3.56, 4.98, 5.37], [4.15, 2.15, 2.34], [8.81, 6.69, 4.08], [3.65, 10.57, 4.0], [1.35, 3.7, 3.8], [1.66, 4.85, 9.05], [3.28, 10.7, 6.99], [6.11, 5.63, 3.72], [9.8, 0.44, 9.42], [5.61, 9.16, 8.24], [8.24, 5.12, 1.3], [7.7, 2.87, 3.24], [0.3, 3.53, 0.97], [3.49, 3.86, 10.51], [3.06, 2.89, 7.55]]}}, "density": {"method": "It's an input.", "g_per_cm3": 2.55}, "pressure": {"method": "The static pressure at that density, in r²SCAN+rVV10 by our DFT code.", "known_error": "It was within 1.5 GPa of VASP's in 19 films. It depends on the quench, and isn't a prediction of a deposited film's stress.", "gpa": -3.5}, "thermal_conductivity": {"method": "Calculated by the harmonic theory of Allen and Feldman, in r²SCAN+rVV10 without spin, by our plane-wave PAW DFT code. That relaxed the cell's atoms again at its volume, to 0.003 eV/Å, and found its force constants by perturbation theory, at 500 eV and the k-point (¼, ¼, ¼). They were interpolated to 4×4×4 wavevectors. The long-ranged forces of the Born charges are left out in this cell, where the filled and empty levels at that k-point, which may be a defect's, lie within 0.5 eV, and the levels there are smeared by 0.05 eV. A mode's diffusivity sums its couplings to the others by the heat flux, and we gave that sum's delta function a Gaussian's standard deviation of 1.7 meV, which is four spacings of the lower half of the modes. The modes have Bose–Einstein statistics, and the structure is frozen at every temperature. Anharmonicity, the long free paths of sound waves, any electrons' heat and a film's interfaces are left out.", "known_error": "It failed its check, and can read far too low. For 17 films of silicon nitride, silicon and carbon at room temperature, it gave a median 0.7 of the measured value, and 0.4 to 1.0 for eight in ten. It told them apart no better than one constant does. Hydrogenated silicon came out at a third of the measured value, and a bulk diamond-like carbon at under a tenth. Three carbon films read 0.8 to 1.5 at room temperature, and 0.4 to 0.9 at 100 K.", "cautions": ["Some of these results are doubtful; see the notes after them."], "at_300_k_w_per_m_k": 1.13, "along_x_y_and_z_at_300_k_w_per_m_k": [1.14, 1.21, 1.04], "by_temperature_w_per_m_k": {"100 K": 0.449, "150 K": 0.714, "200 K": 0.905, "250 K": 1.04, "300 K": 1.13, "400 K": 1.24, "500 K": 1.3, "600 K": 1.34}, "notes_on_the_results": {"cautions": ["In this cell, halving or doubling the Gaussian changes the value at 100 K by 14%."]}}, "run_times": ["r²SCAN+rVV10 relaxation, perturbation theory and Allen–Feldman sums in our DFT code (103 atoms): 510 s on 16 vCPUs (AMD EPYC)."]}